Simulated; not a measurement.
{"formula": "Ag3MnCl7", "space_group": "Cm", "property": "orbital make-up of the electronic states", "method": {"name": "r²SCAN+U+rVV10 (U = 1.7 eV on Mn), with Löwdin's projections of the states", "program": "our DFT code", "known_error": "In our tests on eleven compounds of Cr to Ni, VASP's U, which acts on other orbitals than our DFT code's, gave the d states 1 to 9 points more of the valence edge, in one made the lowest empty state another band's, and moved the d states' centre up by up to 0.4 eV and the anion's p down by up to 0.6 in the five where those were compared, while another choice of orbitals often changes a share by 10 to 60% of itself."}, "notes": ["Our DFT code projects the states on free atoms' orbitals, made orthogonal by Löwdin's method, and our own script averages over energy, so counts and shares are approximate.", "A shell's centre is the mean energy of the middle 80% of its filled states, over all its element's atoms, and its marks are the means around their 10% and 90% points. Its count includes its share of the bonds, so a formally empty shell has one too.", "Energies are from the Fermi level, and states are counted down to −12 eV, or −17 for Cl 3p. A shell may have gaps between its marks, so its centre is a mean and needn't be a level. Weight in a distant band can pull a mark far out, and the centre too.", "The U lowers the filled states of the shell that it acts on and raises the empty ones, so these figures depend on its size.", "Densities of states are of both spins, and are converged to about 5%, except beside narrow peaks and in dips. Those at the Fermi level are averaged over about 0.1 eV, so beside a steep edge they take in its tail.", "The rest of the states lies in shells that aren't named, such as most elements' outer s, or in no orbital, as between the atoms. Most metals' empty p shells aren't projected on, so their neighbours' counts and shares take in part of that weight.", "The remaining notes are on the crystal's structure and ground state.", "r²SCAN+U+rVV10 can choose the wrong magnetic order, or give one to a crystal that really has none."], "caution": "The crystal's structure or ground state is in some doubt; see the notes after the results.", "structure": {"cell": {"a": 11.899, "b": 7.206, "c": 7.649, "beta": 125.64}, "sites": [["Ag", "2a", 0, 0, 0], ["Ag", "4b", 0.0001, 0.2975, 0.4456], ["Mn", "2a", 0.5965, 0, -0.0368], ["Cl", "2a", 0.0905, 0, 0.3858], ["Cl", "2a", 0.4764, 0, 0.1412], ["Cl", "2a", 0.706, 0, 0.7467], ["Cl", "4b", -0.0568, 0.2683, 0.7258], ["Cl", "4b", 0.2415, 0.263, 0.1798]], "relaxed_in": "r²SCAN+U+rVV10 (U = 1.7 eV on Mn)", "starting_structure": "a calculated one from the Alexandria database"}, "values": {"filled_shells": {"Ag 4d": {"electrons_per_atom": 9.7, "centre_eV": -2.43, "lower_mark_eV": -4.1, "upper_mark_eV": -0.8}, "Mn 3d": {"electrons_per_atom": 5.1, "centre_eV": -4.01, "lower_mark_eV": -5.1, "upper_mark_eV": -1.6}, "Cl 3p": {"electrons_per_atom": 5.5, "centre_eV": -2.62, "lower_mark_eV": -4.7, "upper_mark_eV": -0.6}}, "mean_states_per_eV_per_atom_in_ranges_from_the_fermi_level": {"−1.5 to 0 eV": 1.09, "−0.3 to 0 eV": 0.85, "0 to 0.3 eV": 0.26, "0 to 1.5 eV": 0.12}, "shares_at_the_fermi_level_percent": {"Cl 3p": 59, "Ag 4d": 36, "Mn 3d": 3, "the rest": 2}}, "ground_state": {"method": "r²SCAN+U+rVV10", "program": "our DFT code", "energy_above_hull_meV_per_atom": 91, "magnetic_order": "ferromagnetic", "kind_of_order_is_decided_in_this_method": false}, "notes_on_the_results": {"notes": ["Within 1.5 eV of the Fermi level the density of states, per eV and atom and averaged over about 0.1 eV, is highest (1.72) at −1.45 eV. Within 1.5 eV of the Fermi level it is lowest (0.000) at the upper end of that range.", "The remaining notes are on the crystal's structure and ground state.", "The crystal's relaxation moved far from the starting structure.", "The electrons with a U may settle in several states, and this is the lowest that a search found in this cell.", "The crystal comes out as a metal with its U, which suits insulators: a U favours moments, and an order of charges or orbitals that would open a gap can be missed."]}, "run_times": {"this_property": ["Our DFT code, r²SCAN+U+rVV10 single point with density of states (11 atoms, 7×7×7 k-mesh, 13×13×13 k-mesh for the density of states, spin-polarised): 7.1 min on 16 vCPUs (Intel Xeon)."]}}